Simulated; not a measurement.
{"formula": "ZrTi2Ta", "space_group": "P4/mmm", "property": "Bader charges", "method": {"name": "r²SCAN, with Bader's analysis of the density", "program": "our DFT code", "known_error": "In our tests on over 100 crystals, our DFT code's and VASP's mean charges of an element differed by 0.01 e in the median, and by about 0.3 e at most, in perchlorates, where our DFT code's match a calculation with all the electrons."}, "notes": ["A Bader charge is not an oxidation state: in a salt it's usually smaller, and in an alloy it also counts how the atoms share the space.", "Our own script averages the atoms' charges, and gives any maximum of the density on a bond between two like atoms of a non-metal or metalloid to those atoms.", "Electrons between the atoms, as in an electride, count as an atom's unless the density has a maximum there.", "The values leave out spin–orbit coupling.", "The remaining notes are on the crystal's structure and ground state.", "r²SCAN can give a metal moments that are too large, or that the real one lacks, and can choose the wrong order."], "values": {"mean_charges_e": {"Zr": 0.23, "Ti": 0.51, "Ta": -1.25}, "mean_basin_volumes_Å3": {"Zr": 21.9, "Ti": 14.7, "Ta": 25.8}}, "structure": {"cell": {"a": 3.375, "c": 6.761}, "sites": [["Zr", "1a", 0, 0, 0], ["Ti", "2h", 0.5, 0.5, 0.277], ["Ta", "1b", 0, 0, 0.5]], "relaxed_in": "r²SCAN", "starting_structure": "a calculated one from the Alexandria database"}, "ground_state": {"method": "r²SCAN", "program": "our DFT code", "energy_above_hull_meV_per_atom": 57, "magnetic_order": "antiferromagnetic"}, "run_times": {"this_property": ["Our DFT code, r²SCAN single point with Bader charges (8 atoms, 576 k-points, spin-polarised): 58 s on 4 vCPUs (AMD EPYC)."]}}